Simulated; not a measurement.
{"formula": "Ca2LaPtO6", "space_group": "P2_1/c", "property": "band gap", "method": {"name": "HSE06, without phonons or spin–orbit coupling", "program": "dft", "known_error": "In our one test on a magnet of a 4d or 5d metal HSE06's gap was about 2 eV wider than the measured one, and in 44 magnetic insulators of 3d metals it missed by 0.7 eV on average."}, "notes": ["The least direct gap is taken within one spin.", "HSE06's band edges were sought on its k-mesh, at points where the ground state's bands lie at or near their edges, and where its own levels pointed to a narrower gap. So a place that symmetry doesn't fix is usually taken from those bands, and is only rough.", "HSE06 with spin–orbit coupling isn't set up here for magnets.", "Spin–orbit coupling, which is left out, may change this gap.", "Coordinates of k are in the reciprocal axes of the conventional cell.", "The remaining notes are on the crystal's structure and ground state.", "Without a U, r²SCAN can turn an insulating oxide or halide with moments into a metal.", "The magnetic orders were compared without spin–orbit coupling, which is strong on Pt, and can change which is lowest.", "r²SCAN can give a metal moments that are too large, or that the real one lacks, and can choose the wrong order."], "caution": "Some of these results are doubtful; see the notes after them.", "values": {"band_gap_eV": 0.88, "gap_type": "indirect", "valence_top_at": "zone-boundary point k = (0.5, 0, 0)", "conduction_bottom_at": "Γ", "least_direct_gap_eV": 1.01, "least_direct_gap_at": "near k = (0.5, 0.44, −0.02)", "band_gap_with_spin_orbit_eV": null, "sizes_of_the_largest_moments_within_atomic_spheres_μB": {"Pt": 0.4, "O": 0.11}}, "structure": {"cell": {"a": 5.668, "b": 5.923, "c": 9.877, "beta": 124.12}, "sites": [["Ca", "4e", 0.2699, 0.0574, 0.7464], ["La", "2a", 0, 0, 0], ["Pt", "2d", 0.5, 0, 0.5], ["O", "4e", 0.1512, 0.0614, 0.2787], ["O", "4e", 0.2813, 0.6843, 0.0624], ["O", "4e", 0.4094, 0.2261, 0.078]], "relaxed_in": "r²SCAN", "starting_structure": "a calculated one from the Alexandria database"}, "ground_state": {"method": "r²SCAN", "program": "dft", "energy_above_hull_meV_per_atom": 111, "band_gap_eV": 0.0, "band_gap_with_spin_orbit_eV": 0.0, "magnetic_order": "ferromagnetic"}, "notes_on_the_results": {"notes": ["Both edges belong to the minority spin.", "HSE06 can hold up moments and open a false gap in a compound of a 4d or 5d metal that is really a metal, as many ruthenates and molybdates are.", "The structure was relaxed as a metal's, since r²SCAN leaves it no gap.", "The remaining notes are on the crystal's structure and ground state.", "Spin–orbit coupling takes the ground state's density of states at the Fermi level from 0.33 to 0.51 per eV per atom. So large a change may come from a sharp peak, and is then unreliable.", "Spin–orbit coupling takes the ground state's largest spin moment from 0.35 to 0.21 μB."]}, "run_times": {"this_property": ["HSE06 single point with band energies, 5 runs (20 atoms, 60 k-points, spin-polarised): from 1.7 min (bands at 15 k-points) to 2.1 min (bands at 14 k-points) on 16 vCPUs (AMD EPYC), summing to 9.6 min.", "PBEsol+U single point, 6 runs (20 atoms, 12 k-points, spin-polarised): 10 to 14 s each on 4 vCPUs (AMD EPYC), summing to 67 s.", "PBEsol+U search for the lowest filling of the orbitals (20 atoms, 12 k-points, spin-polarised, light settings): 62 s on 4 vCPUs (AMD EPYC).", "Together these used 2.7 vCPU-hours."]}}